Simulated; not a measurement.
{"formula": "Zr4Nb2C3P3", "space_group": "C2/c", "property": "electric field gradients and quadrupole couplings", "method": {"name": "r²SCAN", "program": "dft", "known_error": "In our tests on 74 crystals, 83 quadrupole couplings of various elements lay typically 10% from the measured ones, and within 25% four times in five, though small ones can be far off."}, "notes": ["The gradients are for atoms at rest. Vzz is the tensor's principal value of largest size. A coupling is the size of eQVzz/h, for the isotope's tabulated quadrupole moment Q (Stone, IAEA, INDC(NDS)-0833, 2021). A site's number counts its element's sites in the structure's order."], "values": {"sites": {"Zr1": {"Vzz_1e21_V_per_m2": -2.72, "asymmetry": 0.55, "isotope": "91Zr", "quadrupole_coupling_size_MHz": 11.6, "highest_NQR_line_MHz": 3.31}, "Zr2": {"Vzz_1e21_V_per_m2": -2.72, "asymmetry": 0.48, "isotope": "91Zr", "quadrupole_coupling_size_MHz": 11.6, "highest_NQR_line_MHz": 3.33}, "Nb": {"Vzz_1e21_V_per_m2": 1.76, "asymmetry": 0.67, "Vzz_axis": "at 77° to its shortest bond (to C)", "isotope": "93Nb", "quadrupole_coupling_size_MHz": 13.6, "highest_NQR_line_MHz": 2.18}, "C1": {"Vzz_1e21_V_per_m2": 0.28, "asymmetry": 0.34}, "C2": {"Vzz_1e21_V_per_m2": 0.31, "asymmetry": 0.14}, "P1": {"Vzz_1e21_V_per_m2": 1.85, "asymmetry": 0.02}, "P2": {"Vzz_1e21_V_per_m2": 1.85, "asymmetry": 0.03}}}, "structure": {"cell": {"a": 10.185, "b": 5.886, "c": 12.477, "beta": 105.79}, "sites": [["Zr", "8f", 0.1187, 0.0814, 0.1054], ["Zr", "8f", 0.2139, 0.0841, 0.3946], ["Nb", "8f", 0.0515, 0.416, 0.9019], ["C", "4c", 0.25, 0.25, 0], ["C", "8f", 0.0819, 0.2546, 0.5], ["P", "4e", 0, 0.9023, 0.25], ["P", "8f", 0.1594, 0.4238, 0.2497]], "relaxed_in": "r²SCAN", "starting_structure": "a calculated one from the Open Quantum Materials Database"}, "ground_state": {"method": "r²SCAN", "program": "dft", "energy_above_hull_meV_per_atom": 34, "magnetic_order": "none"}, "notes_on_the_results": {"notes": ["By Löwdin's projections, Nb's d orbitals hold 4.07 electrons, and dxy + dx²−y² − (dxz + dyz)/2 − dz² is +0.05, with z along the axis of Vzz. These counts move charge from anions to cations, so they compare only between sites with like neighbours, and to about 0.03 electron. A positive imbalance makes Vzz more positive, but uneven p orbitals, which aren't counted, often outweigh it.", "At Zr1, Zr2, C1, C2, P1 and P2, a coarser mesh of k-points may change the gradient by up to a quarter, or by 0.04 × 10²¹ V/m² where it is small."]}, "run_times": {"this_property": ["r²SCAN single point with electric field gradients, 2 runs (24 atoms): 26 s (288 k-points) and 60 s (605 k-points) on 16 vCPUs (Intel Xeon).", "r²SCAN single point (24 atoms, 288 k-points): 53 s on 16 vCPUs (Intel Xeon).", "Together these used 37 vCPU-minutes."]}}